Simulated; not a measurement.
{"formula": "Ba2SrRe2N6", "space_group": "C2/m", "property": "orbital make-up of the electronic states", "method": {"name": "r²SCAN, with Löwdin's projections of the states", "program": "our DFT code", "known_error": "In our tests on 61 crystals, our DFT code and VASP agreed within 0.05 eV on a centre and 1 point on a share nine times in ten, but another choice of orbitals often changes a share by 10 to 60% of itself, and typically moves a centre by 0.1 eV, or by 0.3 for an early metal's d and 0.7 for a metal's p."}, "notes": ["Our DFT code projects the states on free atoms' orbitals, made orthogonal by Löwdin's method, and our own script averages over energy, so counts and shares are approximate.", "A shell's centre is the mean energy of the middle 80% of its filled states, over all its element's atoms, and its marks are the means around their 10% and 90% points. Its count includes its share of the bonds, so a formally empty shell has one too.", "What a shell has below the lowest energy that is counted, as in the 2s bands of N, O and F, is left out, so its count can be short.", "Energies are from the valence-band top, and states are counted down to −12 eV, or −17 for Ba 5p. A shell may have gaps between its marks, so its centre is a mean and needn't be a level. Weight in a distant band can pull a mark far out, and the centre too.", "The shares of the highest filled and the lowest empty state are means over any states that are degenerate with them. Those within 0.3 eV can differ, since a flatter band nearby can outweigh that state.", "The rest of the states lies in shells that aren't named, such as most elements' outer s, or in no orbital, as between the atoms. Most metals' empty p shells aren't projected on, so their neighbours' counts and shares take in part of that weight.", "The empty d shells of Ba and Sr are projected on for the shares, and not for the counts.", "The d shells of Ba and Sr are wide enough to take in part of the neighbours' states, so their weight in the filled states can be too high.", "These states are calculated without spin–orbit coupling, which would split Ba 5p and Re 5d.", "The remaining notes are on the crystal's structure and ground state.", "The gap in r²SCAN is typically 20 to 30% too narrow, by our tests."], "values": {"filled_shells": {"Ba 5p": {"electrons_per_atom": 6.0, "centre_eV": -11.88, "lower_mark_eV": -12.9, "upper_mark_eV": -11.6}, "Re 5d": {"electrons_per_atom": 4.6, "centre_eV": -3.67, "lower_mark_eV": -4.3, "upper_mark_eV": -2.6}, "N 2p": {"electrons_per_atom": 4.2, "centre_eV": -2.07, "lower_mark_eV": -4.1, "upper_mark_eV": -0.4}}, "shares_within_0.3_eV_of_the_valence_band_top_percent": {"N 2p": 92, "Ba 5d": 3, "Sr 4d": 2, "Re 5d": 1, "the rest": 3}, "shares_within_0.3_eV_of_the_conduction_band_bottom_percent": {"N 2p": 43, "Re 5d": 37, "Ba 5d": 9, "Sr 4d": 6, "the rest": 6}, "shares_of_the_highest_filled_state_percent": {"N 2p": 95, "Ba 5d": 2, "Re 5d": 1, "the rest": 3}, "shares_of_the_lowest_empty_state_percent": {"N 2p": 38, "Re 5d": 37, "Sr 4d": 10, "Ba 5d": 8, "the rest": 7}}, "structure": {"cell": {"a": 10.943, "b": 6.276, "c": 7.351, "beta": 122.05}, "sites": [["Ba", "4i", 0.2104, 0, 0.691], ["Sr", "2a", 0, 0, 0], ["Re", "4i", 0.4705, 0, 0.3008], ["N", "4i", 0.28, 0, 0.1308], ["N", "8j", 0.0607, 0.2659, 0.299]], "relaxed_in": "r²SCAN", "starting_structure": "a calculated one from the Alexandria database"}, "ground_state": {"method": "r²SCAN", "program": "our DFT code", "energy_above_hull_meV_per_atom": 0, "magnetic_order": "none"}, "notes_on_the_results": {"notes": ["The highest energy at which Ba 5p holds most of the states is −11.48 eV, and the next band begins 7.00 eV above that."]}, "run_times": {"this_property": ["Our DFT code, r²SCAN single point with density of states, 2 runs (11 atoms, 5×5×5 k-mesh, 11×11×11 k-mesh for the density of states): 25 to 28 s each on 16 vCPUs (AMD EPYC).", "Of these, the runs added for the analysis of the shells (methods run: r²SCAN) used 6.7 vCPU-minutes.", "Of these, the runs added for the analysis of the band edges (methods run: r²SCAN) used 7.5 vCPU-minutes.", "A calculation may also rest on runs that weren't added for it."]}}